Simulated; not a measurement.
{"formula": "VNiPd6", "space_group": "P4/mmm", "property": "magnetocrystalline anisotropy and orbital moments", "method": {"name": "r²SCAN with spin–orbit coupling, in the projected form, by second variation, summed by tetrahedra", "program": "dft", "known_error": "On 20 ferromagnetic metals in our tests, given their measured structures and orders, it had the measured easy direction for 16 and the anisotropy constant within a factor of two for 10, but another order can reverse its sign. r²SCAN has no unique form for spins that can tilt. On 60 random magnets with small cells, in the DFT code but with smearing, older PAW data and coarser k-meshes, the spin–orbit part in its multicollinear form, which we trust less, differed from the projected form's by a median of 21%, and had the other sign for 6. In the projected form, second variation came within 10% of self-consistent runs for 56 of the 58 of those that had both."}, "notes": ["In the calculated order, spins are opposed in all of the Ni–Ni pairs at 3.85 Å and in all of the V–V pairs at 3.85 Å. The real crystal's pattern can be another.", "The anisotropy is for 0 K, and includes the dipolar energy. We haven't tested the orbital moments against measurements.", "An element's sites are numbered as they come in the structure.", "The remaining notes are on the crystal's structure and ground state.", "r²SCAN can give a metal moments that are too large, or that the real one lacks, and can choose the wrong order."], "values": {"anisotropy_constant_MJ_per_m3": 0.33, "anisotropy_energy_meV_per_magnetic_atom": 0.12, "easy_axis": "c", "direction_is_clear_of_the_k_point_error": true, "orbital_moments_μB": {"spins along c": {"V": 0.011, "Ni": 0.08, "Pd1": -0.006}, "spins along a": {"V": 0.016, "Ni": 0.097, "Pd1": -0.003}}}, "structure": {"cell": {"a": 5.455, "c": 3.848}, "sites": [["V", "1a", 0, 0, 0], ["Ni", "1c", 0.5, 0.5, 0], ["Pd", "2f", 0, 0.5, 0], ["Pd", "4k", 0.2478, 0.2478, 0.5]], "relaxed_in": "r²SCAN", "starting_structure": "a calculated one from the Alexandria database"}, "ground_state": {"method": "r²SCAN", "program": "dft", "energy_above_hull_meV_per_atom": 29, "magnetic_order": "antiferromagnetic"}, "notes_on_the_results": {"notes": ["Spin–orbit coupling is added to the collinear state by second variation. In r²SCAN the spin moments within atomic spheres are V ±1.52, Ni ±1.26, Pd1 ±0.04 μB. The magnetic atoms are taken to be those of V and Ni.", "The easy axis is c. Spins at right angles to it, along a, cost 0.116 meV per magnetic atom more, so K = 0.326 MJ/m³, to within about 0.027 from the k-points and how they are summed.", "In meV per magnetic atom, the energy along a less that along c is made of +0.121 from spin–orbit coupling in second variation with smearing, +0.011 from removing the smearing and −0.016 from the dipolar fields between the atoms (without a sample's shape). Half the change in each element's spin–orbit energy is V +0.000, Ni +0.111, Pd +0.008. That splits what two elements cause together equally between them, and would add up to the first part if second order were exact.", "Orbital moments are means over a site's atoms, projected on orthogonalised (Löwdin) atomic orbitals, in second variation, and positive where parallel to the atom's spin.", "The dipolar part is summed over the spin density of the run without spin–orbit coupling. It leaves out each atom's field on itself, taking an atom to be all the points that lie nearest to it.", "In its projected form, r²SCAN sees the spin density only along the direction that is being tested, so a tilt of the spins away from that direction has no exchange field.", "The finest k-mesh has 1,960 points. The directions' energies are summed on it by tetrahedra, which have no smearing but converge more slowly with the k-mesh. The density, the spin and orbital moments and the elements' shares have a Gaussian smearing of 0.1 eV. The PAW data and the cutoff, of 528 eV, are the defaults of the DFT code."]}, "run_times": {"this_property": ["r²SCAN single point (16 atoms, 245 k-points, spin-polarised): 51 s on 8 vCPUs (Intel Xeon).", "NumPy and SciPy, dipolar sum over the spin density: 13 s on 8 vCPUs (Intel Xeon).", "r²SCAN single point with force-theorem magnetic anisotropy, continued from the converged state (16 atoms, 245 k-points, 1,960-point k-mesh for the non-self-consistent bands, spin-polarised): 8.4 min on 8 vCPUs (Intel Xeon).", "Together these used 75 vCPU-minutes."]}}